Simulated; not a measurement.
{"formula": "TlCu2S2", "space_group": "I4/mmm", "property": "orbital make-up of the electronic states", "method": {"name": "r²SCAN, with Löwdin's projections of the states", "program": "our DFT code", "known_error": "In our tests on 61 crystals, our DFT code and VASP agreed within 0.05 eV on a centre and 1 point on a share nine times in ten, but another choice of orbitals often changes a share by 10 to 60% of itself, and typically moves a centre by 0.1 eV, or by 0.3 for an early metal's d and 0.7 for a metal's p."}, "notes": ["Our DFT code projects the states on free atoms' orbitals, made orthogonal by Löwdin's method, and our own script averages over energy, so counts and shares are approximate.", "A shell's centre is the mean energy of the middle 80% of its filled states, over all its element's atoms, and its marks are the means around their 10% and 90% points. Its count includes its share of the bonds, so a formally empty shell has one too.", "Energies are from the Fermi level, and states are counted down to −12 eV, or −17 for Tl 6s, Tl 6p and S 3p. A shell may have gaps between its marks, so its centre is a mean and needn't be a level. Weight in a distant band can pull a mark far out, and the centre too.", "Densities of states are of both spins, and are converged to about 5%, except beside narrow peaks and in dips. Those at the Fermi level are averaged over about 0.1 eV, so beside a steep edge they take in its tail.", "The rest of the states lies in shells that aren't named, such as most elements' outer s, or in no orbital, as between the atoms. Most metals' empty p shells aren't projected on, so their neighbours' counts and shares take in part of that weight.", "These states are calculated without spin–orbit coupling, which would split Tl 6p."], "values": {"filled_shells": {"Tl 6s": {"electrons_per_atom": 1.9, "centre_eV": -4.9, "lower_mark_eV": -6.8, "upper_mark_eV": -2.6}, "Tl 6p": {"electrons_per_atom": 0.9, "centre_eV": null, "lower_mark_eV": null, "upper_mark_eV": -0.7}, "Cu 3d": {"electrons_per_atom": 9.6, "centre_eV": -2.5, "lower_mark_eV": -4.3, "upper_mark_eV": -0.9}, "S 3p": {"electrons_per_atom": 4.8, "centre_eV": -3.55, "lower_mark_eV": -6.0, "upper_mark_eV": -0.5}}, "states_at_the_fermi_level_per_eV_per_atom": 0.51, "mean_states_per_eV_per_atom_in_ranges_from_the_fermi_level": {"−1.5 to 0 eV": 0.88, "−0.3 to 0 eV": 0.75, "0 to 0.3 eV": 0.48, "0 to 1.5 eV": 0.13}, "shares_at_the_fermi_level_percent": {"S 3p": 53, "Cu 3d": 39, "Tl 6s": 3, "Tl 6p": 2, "the rest": 3}, "states_at_the_fermi_level_per_eV_per_atom_of_its_element": {"Tl 6s": 0.068, "Tl 6p": 0.058, "Cu 3d": 0.5, "S 3p": 0.68}}, "structure": {"cell": {"a": 3.759, "c": 13.615}, "sites": [["Tl", "2a", 0, 0, 0], ["Cu", "4d", 0, 0.5, 0.25], ["S", "4e", 0, 0, 0.3517]], "relaxed_in": "r²SCAN", "starting_structure": "a measured one from the Crystallography Open Database"}, "ground_state": {"method": "r²SCAN", "program": "our DFT code", "energy_above_hull_meV_per_atom": 0, "magnetic_order": "none"}, "notes_on_the_results": {"notes": ["Part of Tl 6p lies far down, among the s bands, which pull its lower mark down to −13.6 eV, and can pull its centre too, which comes out at −5.43 eV, so neither is given as a value.", "Within 1.5 eV of the Fermi level the density of states, per eV and atom and averaged over about 0.1 eV, is highest (1.33) at −1.05 eV. It stays above half of that from −1.28 to −0.12 eV. Unaveraged, it is under 0.002, as in a gap or a very light band, from about +0.53 to +1.63 eV."]}, "run_times": {"this_property": ["Our DFT code, r²SCAN single point with density of states (5 atoms, 10×10×10 k-mesh, 18×18×18 k-mesh for the density of states): 10 s on 16 vCPUs (AMD EPYC)."]}}